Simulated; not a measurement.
{"formula": "Ce8TiS17", "space_group": "C2/m", "property": "relaxed structure and formation energy", "method": {"name": "r²SCAN", "program": "dft", "known_error": "On compounds other than oxides and halides in our tests, it missed measured formation enthalpies by 0.06 eV per atom and volumes by 1.6% on average. Its competing phases and elements may have used any of our builds. Put on one zero, their energies agreed within 0.13 meV per atom in nine of ten, but about one magnetic run in fifty ended in another state."}, "notes": ["A learned potential took the relaxation's first steps, and DFT finished it. No distortion of lower symmetry was looked for, except any that an order of spins or orbitals brings, so the crystal may be unstable against one.", "The hull is built from a list of measured and predicted phases of these elements, in the same method. Most of those were relaxed by a learned potential and then loosely by DFT, which in a few left the potential's cell as it was.", "In our tests the cohesive energies of 22 transition metals missed by 0.4 eV per atom on average, and a compound carries its elements' errors in proportion.", "A label such as Ce1 counts that element's sites, in the structure's order.", "The formation energy is relative to fcc Ce, ω-Ti (lower in r²SCAN than its usual form) and orthorhombic S₈.", "Our list of phases has no other structure of this formula, so none was compared.", "r²SCAN leaves the 4f electron of trivalent Ce at the Fermi level, which can make an insulator a metal. A partly filled 4f shell has several states in r²SCAN, and a calculation can end in one that is up to 0.1 eV per atom above the lowest.", "Beside the open 4f shell of trivalent Ce, Eu or Yb, the gap in r²SCAN usually opens at the 4f levels, and was 4 to 8 times too narrow in our tests on five oxides.", "r²SCAN can choose the wrong magnetic order, or give one to a crystal that really has none.", "The moment on Ce is the spin alone, without the orbital moment, which opposes the spin and is usually larger."], "structure": {"cell": {"a": 13.394, "b": 8.578, "c": 10.578, "beta": 100.67}, "sites": [["Ce", "4i", 0.2067, 0, 0.4583], ["Ce", "4i", 0.3167, 0, 0.9776], ["Ce", "8j", 0.0584, 0.2464, 0.7037], ["Ti", "2a", 0, 0, 0], ["S", "2c", 0, 0, 0.5], ["S", "4i", 0.0596, 0, 0.2256], ["S", "4i", 0.2074, 0, 0.7206], ["S", "4i", 0.3021, 0, 0.2459], ["S", "4i", 0.4803, 0, 0.8305], ["S", "8j", 0.1274, 0.3022, 0.4669], ["S", "8j", 0.1288, 0.1897, 0.9714]], "relaxed_in": "r²SCAN", "before_relaxation": {"source": "a guess, made by putting other elements into another crystal's structure, and relaxing or resizing it with learned potentials", "space_group": "C2/m", "cell": {"a": 13.397, "b": 8.583, "c": 10.555, "beta": 100.82}, "sites": [["Ce", "4i", 0.2068, 0, 0.4584], ["Ce", "4i", 0.3187, 0, 0.977], ["Ce", "8j", 0.0577, 0.2455, 0.7026], ["Ti", "2a", 0, 0, 0], ["S", "2c", 0, 0, 0.5], ["S", "4i", 0.0591, 0, 0.2258], ["S", "4i", 0.2059, 0, 0.7218], ["S", "4i", 0.3044, 0, 0.2447], ["S", "4i", 0.4791, 0, 0.8314], ["S", "8j", 0.1275, 0.3017, 0.468], ["S", "8j", 0.1289, 0.1901, 0.9719]]}}, "values": {"formation_energy_eV_per_atom": -2.063, "energy_above_hull_meV_per_atom": 13, "cohesive_energy_eV_per_atom": 5.4, "band_gap_eV": 0.14, "gap_is_direct": true, "least_direct_gap_eV": 0.14, "density_g_per_cm3": 4.77, "volume_Å3_per_atom": 22.97, "magnetic_order": "antiferromagnetic", "kind_of_order_is_decided_in_this_method": true, "net_moment_μB_per_formula_unit": 0.0, "dimensions_of_bonding": 3, "is_polar": false, "nearest_neighbours_Å": {"Ti–S": 2.37, "Ce–S": 2.77}, "neighbours": {"Ce1": "8 S at 2.77 to 2.88 Å", "Ce2": "8 S at 2.79 to 3.08 Å", "Ce3": "8 S at 2.82 to 3.02 Å", "Ti": "6 S (2 at 2.37 and 4 at 2.43 Å) [TiS₆ octahedron, angles 84 to 96°]", "S1": "6 Ce (2 at 2.88 and 4 at 3.02 Å)", "S2 and S7": "1 Ti at 2.37 to 2.43 Å and 3 Ce at 2.79 to 2.99 Å", "S3, S4 and S6": "4 Ce at 2.77 to 2.89 Å", "S5": "4 Ce (2 at 2.85, 1 at 2.91 and 1 at 3.08 Å)"}, "shortest_distances_of_other_pairs_Å": {"Ce–Ti": 3.98}, "lowest_mixture_of_other_formulas": [{"formula": "Ce3S5", "space_group": "Pnma", "share_of_atoms": 0.692, "formation_energy_eV_per_atom": -2.314, "structure_is_by_analogy": true}, {"formula": "CeS3", "space_group": "P2_1/m", "share_of_atoms": 0.192, "formation_energy_eV_per_atom": -1.567, "structure_is_by_analogy": true}, {"formula": "TiS2", "space_group": "P-3m1", "share_of_atoms": 0.115, "formation_energy_eV_per_atom": -1.498, "structure_is_from": "the Materials Project"}], "energy_above_that_mixture_meV_per_atom": 13}, "notes_on_the_results": {"notes": ["Through its 8 S, Ce1 shares faces with 4 Ce, edges with 4 Ce, and corners with 5 Ce and 1 Ti. Through its 8 S, Ce2 shares faces with 2 Ce, edges with 5 Ce and 1 Ti, and corners with 4 Ce and 2 Ti. Through its 8 S, Ce3 shares faces with 5 Ce, edges with 3 Ce and 1 Ti, and corners with 3 Ce. Through its 6 S, Ti shares edges with 6 Ce, and corners with 6 Ce.", "The relaxed crystal is itself among the listed phases, one built by analogy with a form of U₈TiS₁₇.", "In its magnetic order, a distortion shifts atoms by up to 0.03 Å, which is averaged out in the structure that is given. Before that averaging, half of Ce3 has 8 S at 2.79 to 2.98 Å and half has 8 S at 2.84 to 3.05 Å.", "The band gap is direct, at a point near k = (0.01, 0.38, 0.13). The valence bands are as high at the zone-boundary point k = (0.5, 0.5, 0), to within 0.01 eV. The conduction bands are as low at the zone-boundary point k = (0.5, 0.5, 0), to within 0.01 eV. Here k is in the reciprocal axes of the conventional cell."]}, "run_times": {"relaxation_and_ground_state": ["The learned potential PET-MAD, first guess at the structure, which DFT may not use (26 atoms): 19 s on 4 vCPUs (AMD EPYC).", "r²SCAN single point, 35 runs: from 15 s (26 atoms, 84 k-points, light settings) to 11 min (26 atoms, 84 k-points, spin-polarised, light settings) on 16 vCPUs (Intel Xeon), summing to 1.8 h.", "r²SCAN relaxation, 5 runs (26 atoms, spin-polarised): from 1.9 min (36 k-points, 2 steps) to 15 min (72 k-points, 5 steps) on 16 vCPUs (Intel Xeon), summing to 27 min.", "r²SCAN single point (52 atoms, 42 k-points, spin-polarised, light settings): 8.9 min on 16 vCPUs (Intel Xeon).", "r²SCAN single point with band energies, 2 runs (26 atoms, 72 k-points, spin-polarised): 4.8 min (bands at 134 k-points) and 6.0 min (bands at 108 k-points) on 16 vCPUs (Intel Xeon).", "Together these used 41 vCPU-hours."]}}